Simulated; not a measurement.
{"formula": "CsPuH2Cl8", "space_group": "P-1", "property": "band gap", "method": {"name": "HSE06, without phonons or spin–orbit coupling", "program": "dft", "known_error": "We have no test on such magnets, and in our tests on four magnetic dioxides of actinides HSE06 missed the measured gap by 0.3 eV on average."}, "notes": ["Whether the gap is direct is judged in the zone of the magnetic cell, which is twice as large as the crystal's primitive cell and folds its bands.", "Spin–orbit coupling, which is left out, splits a partly filled f shell, and may change this gap markedly.", "The remaining notes are on the crystal's structure and ground state.", "A partly filled 5f shell has several states in r²SCAN, and a calculation can end in one that is up to 0.1 eV per atom above the lowest, with another gap and another ranking of the magnetic orders.", "r²SCAN puts the filled 5f levels of plutonium too high and the empty ones too low, so the real gap may be much wider than r²SCAN's, as it was by 1.5 to 2 eV in our tests of three dioxides.", "r²SCAN+rVV10 can choose the wrong magnetic order, or give one to a crystal that really has none."], "caution": "The crystal's structure or ground state is in some doubt; see the notes after the results.", "values": {"band_gap_eV": 2.33, "gap_type": "indirect, but nearly direct", "least_direct_gap_eV": 2.35, "band_gap_with_spin_orbit_eV": null}, "structure": {"cell": {"a": 6.428, "b": 6.322, "c": 8.139, "alpha": 81.75, "beta": 104.63, "gamma": 98.21}, "sites": [["Cs", "1a", 0, 0, 0], ["Pu", "1f", 0.5, 0, 0.5], ["H", "2i", 0.1723, 0.5973, 0.728], ["Cl", "2i", 0.2195, 0.548, 0.8925], ["Cl", "2i", 0.3248, 0.3156, 0.3302], ["Cl", "2i", 0.1339, 0.7776, 0.4536], ["Cl", "2i", 0.5491, 0.8898, 0.229]], "relaxed_in": "r²SCAN+rVV10", "starting_structure": "a calculated one from the Alexandria database"}, "ground_state": {"method": "r²SCAN+rVV10", "program": "dft", "energy_above_hull_meV_per_atom": 23, "band_gap_eV": 1.25, "band_gap_with_spin_orbit_eV": 1.27, "magnetic_order": "antiferromagnetic", "kind_of_order_is_decided_in_this_method": false}, "notes_on_the_results": {"notes": ["HSE06 with spin–orbit coupling isn't set up here for magnets. The change that the coupling makes in r²SCAN+rVV10 would leave a gap of 2.35 eV, but what it does to this partly filled shell there needn't hold in HSE06.", "The remaining notes are on the crystal's structure and ground state.", "The crystal's relaxation moved far from the starting structure.", "The crystal's strongest bonds, judged by their lengths, formed layers before its relaxation, and now form a three-dimensional network.", "The ground state's moments on plutonium are the spins alone, without the orbital moments that spin–orbit coupling brings. The real moments on plutonium, and their order, may be quite different, or they may vanish.", "The magnetic order is undecided, since the lowest states are too close to rank with confidence.", "The gap depends on the order: in r²SCAN+rVV10 and on the same k-points, another state, with a net moment of 3.0 μB per formula unit, has a gap that is 0.08 eV narrower."]}, "run_times": {"this_property": ["HSE06 single point with band energies, 2 runs (24 atoms, 18 k-points, bands at 6 k-points, spin-polarised): 13 to 28 min each on 32 vCPUs (AMD EPYC).", "PBEsol+U single point, 2 runs (24 atoms, 6 k-points, spin-polarised): 23 s to 2.7 min each on 4 vCPUs (Intel Xeon).", "PBEsol+U search for the lowest filling of the orbitals (24 atoms, 6 k-points, spin-polarised, light settings): 3.3 min on 4 vCPUs (Intel Xeon).", "Together these used 23 vCPU-hours."]}}